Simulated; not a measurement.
{"formula": "AgAl(SO4)2", "space_group": "C2/m", "property": "dielectric response", "method": {"name": "r²SCAN perturbation theory, at 0 K", "program": "dft", "known_error": "In our tests against measurements, in r²SCAN, electronic permittivities under 5, in transition metals' compounds, were typically 10% off (4 crystals), and static ones under 20 were 4% off (85, mostly measured at room temperature)."}, "notes": ["The indices and the reflectance, at normal incidence, hold well below the gap and above the vibrations, and the polarisability is by Clausius and Mossotti's relation. A single permittivity is a mean over directions, and the single index and the reflectance follow from the mean electronic permittivity. The principal indices are listed lowest first, and the birefringence is their spread.", "Tensors have x along a and y in the plane of a and b, and a Born tensor is that of the atom at its site's listed position, with a row for each direction of the field. An element's sites are numbered in the structure's order.", "The listed frequencies are harmonic, at Γ and transverse, with each degenerate set given once. Stability away from Γ wasn't calculated.", "The remaining notes are on the crystal's structure and ground state.", "r²SCAN puts Cu's and Ag's filled d levels too high, so such a compound's gap is typically 0.8 to 1.5 eV too narrow, and can close."], "structure": {"cell": {"a": 7.917, "b": 5.048, "c": 7.249, "beta": 88.93}, "sites": [["Ag", "2a", 0, 0, 0], ["Al", "2c", 0, 0, 0.5], ["S", "4i", 0.3564, 0, 0.29], ["O", "4i", 0.2275, 0, 0.4394], ["O", "4i", 0.2888, 0, 0.1065], ["O", "8j", 0.0347, 0.2613, 0.6851]], "relaxed_in": "r²SCAN", "starting_structure": "a calculated one, made by putting other elements into a structure from the Materials Project or the Crystallography Open Database and relaxing it with the learned potential PET-OMat"}, "values": {"static_permittivity": 7.53, "electronic_permittivity": 2.68, "ionic_permittivity": 4.85, "refractive_index": 1.64, "principal_refractive_indices": [1.623, 1.635, 1.648], "birefringence": 0.024, "reflectance_below_the_gap": 0.058, "electronic_polarisability_Å3_per_formula_unit": 12.4, "static_permittivity_tensor": [[6.05, 0, -0.08], [0, 10.6, 0], [-0.08, 0, 5.87]], "electronic_permittivity_tensor": [[2.67, 0, 0.04], [0, 2.67, 0], [0.04, 0, 2.68]], "born_charges_e": [{"site": "Ag", "mean": 1.42, "tensor": [[1.45, 0, -0.05], [0, 1.28, 0], [0.2, 0, 1.54]]}, {"site": "Al", "mean": 3.49, "tensor": [[3.56, 0, 0.57], [0, 3.66, 0], [-0.51, 0, 3.24]]}, {"site": "S", "mean": 3.77, "tensor": [[3.68, 0, 0.03], [0, 3.97, 0], [0.05, 0, 3.66]]}, {"site": "O1", "mean": -1.59, "tensor": [[-2.18, 0, 0.78], [0, -1.0, 0], [0.83, 0, -1.6]]}, {"site": "O2", "mean": -1.32, "tensor": [[-1.26, 0, -0.49], [0, -0.92, 0], [-0.44, 0, -1.77]]}, {"site": "O3", "mean": -1.66, "tensor": [[-1.37, -0.79, -0.28], [-0.78, -2.26, -0.31], [-0.14, -0.31, -1.34]]}], "infrared_active_frequencies_cm-1": [45, 79, 110, 139, 222, 246, 354, 379, 457, 488, 496, 587, 624, 699, 1037, 1051, 1129, 1216], "permittivity_that_each_adds": [1.49, 0.4, 0.54, 0.01, 0.06, 0.09, 0.83, 0.44, 0.06, 0.02, 0.26, 0.06, 0.0, 0.06, 0.04, 0.22, 0.15, 0.12], "other_optical_frequencies_cm-1": [64, 164, 190, 191, 252, 338, 460, 494, 597, 604, 681, 1014, 1041, 1107, 1291], "highest_polar_longitudinal_frequency_cm-1": 1303}, "ground_state": {"method": "r²SCAN", "program": "dft", "energy_above_hull_meV_per_atom": 5, "magnetic_order": "none"}, "notes_on_the_results": {"notes": ["Of the 4.85 that the ions add to the mean permittivity, 1.49 comes from the vibration at 45 cm⁻¹ (kinetic energy 66% Ag and 21% O), 0.83 from that at 354 cm⁻¹ (70% Al and 30% O) and 0.54 from that at 110 cm⁻¹ (62% Ag and 27% O). The polar vibrations' mean frequency, weighted by what each adds and taken over inverse squares, is 75 cm⁻¹.", "The lowest optical vibration's kinetic energy is 66% Ag and 21% O, and the highest one's 56% O and 44% S.", "The structure's symmetry forbids piezoelectricity."]}, "run_times": {"this_property": ["r²SCAN DFPT Γ-point phonons, permittivity and Born charges with their ground state (12 atoms, 60 k-points, further k-points of its own for the field's response): 19 s on 16 vCPUs (AMD EPYC)."]}}